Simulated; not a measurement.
{"formula": "NiO", "space_group": "Fm-3m", "property": "the electronic and static permittivities, Born charges and optical vibrations at Γ", "method": {"name": "the dielectric response, starting from the crystal as relaxed in r²SCAN0", "program": "our DFT code", "run_in": "r²SCAN, with HSE06's ε∞", "as_run": ["A magnet's response isn't set up here in r²SCAN0, so the crystal was relaxed again in r²SCAN. Its cell is then 0.3% larger, and its gap on the k-mesh is 2.41 eV."], "in_general": "Perturbation theory gives the electronic permittivity and, except in most magnets, the Born charges. Where it can't take the ground state's functional, another stands in. Harmonic vibrations give the ions' part. Against measurements, r²SCAN's electronic permittivity was typically 5% off (HSE06's 2%), at worst 31% high or 66% low, and the top frequency 3%. Across 120 crystals, r²SCAN's static permittivity was typically 4% off below 20, and 21% above. Our DFT code gives the electrons' response and force constants. A repeat uses VASP. Our own scripts take slopes where runs give only forces or Berry phases, impose symmetry and sum rules, find the modes, and apply Gonze and Lee's formulas.", "caveats": ["Our DFT code calculated the vibrations at Γ and the Born charges in r²SCAN, from the forces and the Berry phases with atoms moved, for the relaxed crystal, in its magnetic order and averaged over that order's domains. Perturbation theory here doesn't take that functional with spin, so the electronic permittivity is HSE06's, on the same structure. In our tests HSE06's electronic permittivity was 5% below the measured one in MnO, and 7 to 25% below PBEsol+U's in four oxides."]}, "notes": ["A magnet's response isn't set up here in r²SCAN0, so the crystal was relaxed again in r²SCAN. Its cell is then 0.3% larger, and its gap on the k-mesh is 2.41 eV.", "Our DFT code calculated the vibrations at Γ and the Born charges in r²SCAN, from the forces and the Berry phases with atoms moved, for the relaxed crystal, in its magnetic order and averaged over that order's domains. Perturbation theory here doesn't take that functional with spin, so the electronic permittivity is HSE06's, on the same structure. In our tests HSE06's electronic permittivity was 5% below the measured one in MnO, and 7 to 25% below PBEsol+U's in four oxides."], "values": {"electronic_permittivity": "5.12 (in HSE06, on the structure from r²SCAN)", "static_permittivity": 12.3, "refractive_index": "2.262 (in HSE06, on the structure from r²SCAN)", "birefringence": "0 (in HSE06, on the structure from r²SCAN)", "lowest_optical_vibration_at_Γ_in_cm⁻¹": "385 (in r²SCAN)", "highest_vibration_at_Γ_without_the_longitudinal_shift_in_cm⁻¹": "385 (in r²SCAN)", "highest_vibration_at_Γ_with_the_longitudinal_shift_in_cm⁻¹": 598}, "structure": {"cell": {"a": 4.158}, "sites": [["Ni", "4a", 0, 0, 0], ["O", "4b", 0.5, 0.5, 0.5]], "relaxed_in": "r²SCAN0", "starting_structure": "a measured one from the Crystallography Open Database"}, "notes_on_the_results": {"notes": ["Electronic permittivity ε∞, with the ions held: 5.12. Well below the gap and above the vibrations, the mean gives a refractive index of 2.262.", "Born charges in e, as means over directions: Ni +2.22, O −2.22.", "Static permittivity, with the ions free and the cell held: 12.3. The ions' part comes from the vibration at 385 cm⁻¹, whose kinetic energy is 79% O and 21% Ni.", "Optical vibrations at Γ, without the longitudinal shift, in cm⁻¹: 385* (×3). Those marked * are infrared-active. With the field that a long polar wave brings, the highest frequency in any direction is 598 cm⁻¹.", "For comparison, the crystal was relaxed again and calculated wholly in PBEsol, with a U of 6.2 eV on Ni. Its volume there is 1.3% larger. That gives a mean electronic permittivity of 5.80 and a static one of 12.7, with the lowest vibration at 384 cm⁻¹."]}, "run_times": {"this_calculation": ["Our DFT code, r²SCAN relaxation (4 atoms, 256 k-points, spin-polarised, 4 steps): 17 s on 4 vCPUs (Intel Xeon).", "Our DFT code, r²SCAN single point (4 atoms, 1,323 k-points, spin-polarised): 5 s on 4 vCPUs (AMD EPYC).", "Our DFT code, r²SCAN single point with band energies, 3 runs (4 atoms, 1,323 k-points, spin-polarised): from 7 s (bands at 37 k-points) to 20 s (bands at 156 k-points) on 4 vCPUs, summing to 41 s.", "Our DFT code, r²SCAN finite-difference Γ-point phonons with their ground state (4 atoms, 500 k-points, spin-polarised): 17 s on 16 vCPUs (AMD EPYC).", "Our DFT code, r²SCAN single point with Berry-phase polarisation, 3 runs (4 atoms, 10×10×10 k-mesh, spin-polarised): 32 to 43 s each on 4 vCPUs, summing to 1.9 min.", "Our DFT code, HSE06 single point (4 atoms, 108 k-points, spin-polarised): 8 s on 16 vCPUs (AMD EPYC).", "Our DFT code, HSE06 DFPT permittivity and Born charges with their ground state (4 atoms, 108 k-points, 144-point k-mesh for the field's response in a reduced basis, 48-point k-mesh for the exact exchange in that response, spin-polarised): 1.8 min on 16 vCPUs (AMD EPYC).", "Our DFT code, PBEsol+U single point, 2 runs (4 atoms, spin-polarised): 5 s (256 k-points) and 12 s (1,323 k-points) on 4 vCPUs (Intel Xeon).", "Our DFT code, PBEsol+U relaxation (4 atoms, 256 k-points, spin-polarised, 5 steps): 6 s on 4 vCPUs (AMD EPYC).", "Our DFT code, PBEsol+U single point with band energies, 2 runs (4 atoms, 1,323 k-points, spin-polarised): 6 s (bands at 155 k-points) and 6 s (bands at 24 k-points) on 4 vCPUs.", "Our DFT code, PBEsol+U DFPT Γ-point phonons, permittivity and Born charges with their ground state (4 atoms, 256 k-points, 256-point k-mesh for the field's response in a reduced basis, spin-polarised): 2.6 min on 4 vCPUs (Intel Xeon).", "Together these used 60 vCPU-minutes."]}}